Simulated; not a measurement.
{"formula": "TlGaCl4", "space_group": "Pnma", "property": "band gap", "method": {"name": "HSE06, without phonons or spin–orbit coupling, but for the values that name the coupling", "program": "dft", "known_error": "In our tests on ten halides of Tl or Pb, HSE06 without spin–orbit coupling missed the measured gap by 0.3 eV on average, either way."}, "notes": ["The change that spin–orbit coupling makes to the gap is from HSE06 made self-consistent with it.", "In our tests on five halides of Tl or Pb, HSE06's gap with the coupling was 0.4 to 1.0 eV narrower than the measured one.", "Coordinates of k are in the reciprocal axes of the conventional cell."], "structure": {"cell": {"a": 10.564, "b": 6.959, "c": 9.275}, "sites": [["Tl", "4c", 0.1923, 0.25, 0.2113], ["Ga", "4c", 0.066, 0.25, 0.6869], ["Cl", "4c", 0.2409, 0.25, 0.5625], ["Cl", "4c", 0.3971, 0.25, 0.9471], ["Cl", "8d", 0.0675, -0.0016, 0.8275]], "relaxed_in": "r²SCAN+rVV10", "starting_structure": "a calculated one from the Materials Project"}, "values": {"band_gap_eV": 5.43, "gap_type": "direct", "valence_top_at": "Γ", "conduction_bottom_at": "Γ", "least_direct_gap_eV": 5.43, "band_gap_with_spin_orbit_eV": 5.18, "least_direct_gap_with_spin_orbit_eV": 5.18}, "ground_state": {"method": "r²SCAN+rVV10", "program": "dft", "energy_above_hull_meV_per_atom": 0, "band_gap_eV": 4.68, "band_gap_with_spin_orbit_eV": 4.45, "magnetic_order": "none"}, "notes_on_the_results": {"notes": ["The valence bands are as high at a point near k = (0, 0.2, 0), to within 0.01 eV."]}, "run_times": {"this_property": ["HSE06 single point with band energies (24 atoms, 12 k-points, bands at 7 k-points): 34 s on 32 vCPUs (AMD EPYC).", "HSE06 single point with band energies (24 atoms, 8 k-points, bands at 1 k-point): 28 s on 16 vCPUs (AMD EPYC).", "HSE06+SOC single point with band energies (24 atoms, 8 k-points, bands at 1 k-point): 2.8 min on 32 vCPUs (AMD EPYC).", "Together these used 1.9 vCPU-hours."]}}